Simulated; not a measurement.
{"formula": "CsNaPuCl6", "space_group": "P-31c", "property": "orbital make-up of the electronic states", "method": {"name": "r²SCAN+U (U = 1 eV on Pu), with Löwdin's projections of the states", "program": "dft", "known_error": "We haven't tested it with a U on an f shell, and without a U another choice of orbitals often changes a share by 10 to 60% of itself, and typically moves a centre by 0.1 eV, or by 0.3 for an early metal's d and 0.7 for a metal's p."}, "notes": ["The DFT code projects the states on free atoms' orbitals, made orthogonal by Löwdin's method, and our own script averages over energy, so counts and shares are approximate.", "A shell's centre is the mean energy of the middle 80% of its filled states, over all its element's atoms, and its marks are the means around their 10% and 90% points. Its count includes its share of the bonds, so a formally empty shell has one too.", "Energies are from the valence-band top, and states are counted down to −12 eV, or −17 for Cs 5p, Pu 6d and Cl 3p. A shell may have gaps between its marks, so its centre is a mean and needn't be a level. Weight in a distant band can pull a mark far out, and the centre too.", "The U lowers the filled states of the shell that it acts on and raises the empty ones, so these figures depend on its size.", "In reality the 5f states of Pu are much changed by spin–orbit coupling and by correlation, which are left out, so their figures are only a rough guide.", "The shares of the highest filled and the lowest empty state are means over any states that are degenerate with them. Those within 0.3 eV can differ, since a flatter band nearby can outweigh that state.", "The rest of the states lies in shells that aren't named, such as most elements' outer s, or in no orbital, as between the atoms. Most metals' empty p shells aren't projected on, so their neighbours' counts and shares take in part of that weight.", "The empty d shell of Cs isn't projected on, so the other atoms' shares take in part of that weight.", "The d shell of Pu is wide enough to take in part of the neighbours' states, so its weight in the filled states can be too high.", "These states are calculated without spin–orbit coupling, which would split Cs 5p.", "The remaining notes are on the crystal's structure and ground state.", "r²SCAN+U can choose the wrong magnetic order, or give one to a crystal that really has none."], "caution": "The crystal's structure or ground state is in some doubt; see the notes after the results.", "structure": {"cell": {"a": 7.113, "c": 15.219}, "sites": [["Cs", "2b", 0, 0, 0], ["Na", "2c", "1/3", "2/3", 0.25], ["Pu", "2d", "2/3", "1/3", 0.25], ["Cl", "12i", 0.0199, 0.3783, 0.6521]], "relaxed_in": "r²SCAN+U (U = 1 eV on Pu)", "starting_structure": "a calculated one from the Alexandria database"}, "values": {"filled_shells": {"Cs 5p": {"electrons_per_atom": 6.0, "centre_eV": -6.0, "lower_mark_eV": -6.0, "upper_mark_eV": -6.0}, "Pu 6d": {"electrons_per_atom": 2.2, "centre_eV": null, "lower_mark_eV": null, "upper_mark_eV": -1.6}, "Pu 5f": {"electrons_per_atom": 4.8, "centre_eV": -1.45, "lower_mark_eV": -2.1, "upper_mark_eV": -0.2}, "Cl 3p": {"electrons_per_atom": 5.4, "centre_eV": -1.23, "lower_mark_eV": -2.3, "upper_mark_eV": -0.4}}, "shares_within_0.3_eV_of_the_valence_band_top_percent": {"Cl 3p": 64, "Pu 5f": 34, "the rest": 2}, "shares_within_0.3_eV_of_the_conduction_band_bottom_percent": {"Pu 5f": 84, "Cl 3p": 14, "the rest": 2}, "shares_of_the_highest_filled_state_percent": {"Cl 3p": 60, "Pu 5f": 39, "the rest": 1}, "shares_of_the_lowest_empty_state_percent": {"Pu 5f": 92, "Cl 3p": 6, "the rest": 1}, "other_spins_edge_below_the_valence_band_top_eV": 0.43, "other_spins_edge_above_the_conduction_band_bottom_eV": 1.06, "top_and_bottom_have_opposite_spins": false}, "ground_state": {"method": "r²SCAN+U", "program": "dft", "energy_above_hull_meV_per_atom": 18, "magnetic_order": "ferromagnetic", "kind_of_order_is_decided_in_this_method": false}, "notes_on_the_results": {"notes": ["Part of Pu 6d lies far down, among the s bands, which pull its lower mark down to −13.5 eV, and can pull its centre too, which comes out at −4.50 eV, so neither is given as a value.", "The highest energy at which Cs 5p holds most of the states is −5.93 eV, and the next band begins 3.35 eV above that.", "The remaining notes are on the crystal's structure and ground state.", "The ground state's moments on plutonium are the spins alone, without the orbital moments that spin–orbit coupling brings. The real moments on plutonium, and their order, may be quite different, or they may vanish.", "The magnetic order is undecided, since the lowest states are too close to rank with confidence. The spins lie 7.1 Å or more apart and hardly couple, so they would be paramagnetic at all but the lowest temperatures.", "An order of the f orbitals strains the crystal by up to 1.6% and shifts atoms by up to 0.06 Å, which is averaged out in the structure that is given.", "The electrons with a U may settle in several states, and this is the lowest that a search found in this cell. An order of f orbitals can distort a crystal far more here than it really does."]}, "run_times": {"this_property": ["r²SCAN+U single point with density of states (18 atoms, 48 k-points, 324-point k-mesh for the density of states, spin-polarised): 71 s on 16 vCPUs (AMD EPYC)."]}}